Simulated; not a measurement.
{"formula": "AlTiW2O8", "space_group": "P-1", "property": "surface energy and band edges", "of": {"face": "(0 1 0)", "terminations": ["2 O, with AlTiO2 at 0.22 Å beneath it as cut", "2 O, with AlTiO2 at 0.22 Å beneath it as cut"]}, "method": {"name": "r²SCAN+U (U = 1.4 eV on Ti and 3 eV on W) on a slab, with HSE06 for the band edges that are marked so", "program": "dft", "known_error": "Magnets with a gap are untested, and on ten faces of other crystals ionisation energies were on average 0.8 eV too low in r²SCAN and 0.4 eV off in HSE06, and up to 1.7 and 1.1 too low. No slab in those tests had a U."}, "notes": ["The slab was started in the crystal's magnetic order, and no other was tried at the face.", "The band edges are the crystal's own, and leave out the face's states in the gap, which either side may hold.", "The moments are sizes, for each element's outermost atoms, however deep those lie. Each is within a sphere whose radius is about 0.4 of its atom's shortest bond, so a change in that bond at the face changes the value by that alone.", "The cut breaks 8.7 Al–O (1.95 to 1.96 Å) and 8.7 Ti–O (1.94 to 2.18 Å) bonds per nm², for the two new faces together.", "The slab's two sides end in the same planes, but their atoms may lie differently, so its energy and stress are their means, and any pair of numbers has one for each.", "The slab is bare and stoichiometric. A learned potential (PET-OMat) chose its cut and starting positions, from which r²SCAN+U relaxed it, with its middle held. A reconstruction may have been missed.", "The values leave out spin–orbit coupling.", "The remaining notes are on the crystal's structure and ground state.", "The gap in r²SCAN+U may be too narrow, but a U on Mo or W can also open a gap in a crystal that is really a metal.", "The magnetic orders were compared without spin–orbit coupling, which is strong on W, and can change which is lowest.", "r²SCAN+U can choose the wrong magnetic order, or give one to a crystal that really has none.", "With a U, an order of the d orbitals can distort a crystal far more than it really does."], "caution": "Some of these results are doubtful; see the notes after them.", "values": {"mean_surface_energy_J_per_m2": 1.28, "ionisation_energy_eV": [4.72, 5.46], "electron_affinity_eV": [3.28, 4.01], "ionisation_energy_hse06_eV": [4.4, 5.01], "electron_affinity_hse06_eV": [3.26, 3.88], "filled_surface_states_above_valence_top_eV": 0.75, "mean_tensile_surface_stress_averaged_over_directions_N_per_m": 1.0, "outer_atoms_move_out_from_slab_middle_A": [{"O": 0.0}, {"O": -0.01}], "moment_within_spheres_of_topmost_atoms_μB": [{"W": 0.38}, {"W": {"least": 0.38, "greatest": 0.84}}], "their_moment_within_spheres_in_the_crystal_μB": [{"W": {"least": 0.39, "greatest": 0.87}}, {"W": {"least": 0.39, "greatest": 0.87}}]}, "structure": {"cell": {"a": 5.014, "b": 5.496, "c": 9.139, "alpha": 89.46, "beta": 89.07, "gamma": 89.05}, "sites": [["Al", "2i", 0.2453, 0.3441, 0.2504], ["Ti", "2i", 0.2491, 0.3521, 0.74], ["W", "2i", 0.2539, 0.8346, 0.001], ["W", "2i", 0.2566, 0.8469, 0.4975], ["O", "2i", 0.0774, 0.6299, 0.6449], ["O", "2i", 0.0858, 0.6076, 0.1357], ["O", "2i", 0.0949, 0.1178, 0.1112], ["O", "2i", 0.0982, 0.1288, 0.6212], ["O", "2i", 0.399, 0.1216, 0.3777], ["O", "2i", 0.4153, 0.6022, 0.3598], ["O", "2i", 0.4176, 0.1331, 0.8838], ["O", "2i", 0.4275, 0.643, 0.8646]], "relaxed_in": "r²SCAN+U (U = 1.4 eV on Ti and 3 eV on W)", "starting_structure": "a calculated one from the Materials Project", "slab": {"atoms": 72, "thickness_A": 16.5, "surface_cell": {"a": 5.01, "b": 9.14, "gamma": 90.9}}}, "ground_state": {"method": "r²SCAN+U", "program": "dft", "energy_above_hull_meV_per_atom": 45, "magnetic_order": "antiferromagnetic"}, "notes_on_the_results": {"notes": ["In HSE06 the crystal and the slab may have their open shells in different states, so its band edges are less sure.", "In the slab's middle, the orbitals that have a U started from the crystal's own filling. Near its faces they went on from a thinner slab's, which had started from that too. The free atoms were slightly shaken. Some or all of the outer W ions ended in another filling than the crystal's. The outer ions' other fillings weren't searched, and one may lie lower.", "The remaining notes are on the crystal's structure and ground state.", "The crystal's relaxation began in space group P2/c with 24 atoms in the primitive cell, and didn't keep that symmetry.", "Against the structure on which the magnetic orders were first compared, the lowest one's relaxation strains the crystal by up to 1.1% and shifts atoms by up to 0.10 Å.", "A U works against bonds between atoms of Mo or W, and favours moments in their place. In this crystal, atoms of Mo or W have moments, and their polyhedra share edges or faces. Not all such neighbours really bond. But if these do, their moments, their couplings and the gap may be false, and a form with shorter bonds may be more stable. An oxide may also seem much more stable than it is: of 36 with such moments, the U lowered the energy above the hull in 28, and by over 100 meV per atom in 11."]}, "run_times": {"this_property": ["The learned potential PET-OMat, first guess at the structure, which DFT may not use (24 atoms): 9 s on 4 vCPUs (Intel Xeon).", "The learned potential PET-OMat, screening and relaxations of candidate slabs, 4 runs: from 1.9 min (at most 96 atoms, 1 face) to 13 min (at most 200 atoms, 3 faces) on 16 vCPUs (AMD EPYC), summing to 27 min.", "r²SCAN+U relaxation in a fixed cell, 11 runs (spin-polarised): from 61 s (24 atoms, 60 k-points, 9 steps) to 9.4 min (96 atoms, 6 k-points, cell with vacuum, 14 steps) on 16 vCPUs (Intel Xeon), summing to 56 min.", "r²SCAN+U single point, 14 runs (spin-polarised): from 30 s (24 atoms, 60 k-points) to 4.0 min (96 atoms, 12 k-points, cell with vacuum) on 16 vCPUs (Intel Xeon), summing to 25 min.", "r²SCAN+U single point with band energies, 4 runs (spin-polarised): from 20 s (24 atoms, 32 k-points, bands at 1 k-point) to 7.8 min (96 atoms, 12 k-points, bands at 22 k-points, cell with vacuum) on 16 vCPUs (Intel Xeon), summing to 19 min.", "HSE06 single point with band energies, 2 runs (24 atoms, 32 k-points, bands at 2 k-points, spin-polarised): 2.7 to 3.5 min each on 16 vCPUs (Intel Xeon).", "PBEsol+U single point, 2 runs (24 atoms, 12 k-points, spin-polarised): 12 s each on 4 vCPUs (AMD EPYC).", "PBEsol+U search for the lowest filling of the orbitals (24 atoms, 12 k-points, spin-polarised, light settings): 64 s on 4 vCPUs (AMD EPYC).", "HSE06 single point (48 atoms, 8 k-points, spin-polarised, cell with vacuum): 40 min on 16 vCPUs (Intel Xeon).", "HSE06 single point, unfinished, 2 runs (72 atoms, 6 k-points, spin-polarised, cell with vacuum): 6.7 to 10 h each on 16 vCPUs (Intel Xeon).", "Together these used 313 vCPU-hours.", "These runs were for 4 cuts of its faces together."]}}